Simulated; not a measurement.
{"property": "binding energies and charge levels of a defect pair", "host": "zircon, ZrSiO₄", "formula": "ZrSiO4", "space_group": "I4_1/amd", "defect": "F on a site of O next to a vacancy of O", "symbol": "F_O–v_O", "method": "The defects' values and the gaps are calculated by DFT, and not measured. The main ones are the hybrid HSE06's, with PBE0's and r²SCAN's beside them where those were obtained. The program is the DFT code, a plane-wave PAW code, at 420 eV, with one mean-value k-point in each supercell. In every functional the cell is held at r²SCAN's lattice, and the host's sites and the distances between them are r²SCAN's. At each charge r²SCAN relaxed many starts in the small cell (sites, bonds made or broken, spins and random moves), and the best of those in the main cell. HSE06 then relaxed the best few at the charges that might be stable, with further starts where a carrier might settle on one atom. PBE0, whose gap is wider, relaxed HSE06's lowest states again. Charged cells have Kumagai and Oba's correction (Phys. Rev. B 89, 195205), by our own code, with the static permittivity. Band edges are the perfect crystal's in the same functional, a hybrid's from a coarse mesh plus r²SCAN's change to a fine one, and they aren't shifted to the measured gap. As a check of the size, r²SCAN's lowest structures were relaxed again in the large cell. There is no spin–orbit coupling, dispersion term or vibrational energy. Each run's spin is collinear and fixed. Open shells with no net spin were tried only on dangling bonds in a covalent crystal, or where some moments had turned over by themselves. Holes on separate anions were mostly tried only with parallel spins, so their net spin is undecided.", "known_error": "Against 60 measured levels of pairs, most of them in Si and none a deep one in an oxide, this method's HSE06 missed by 0.09 eV on average and by at most 0.42, so close levels or spins may be in the wrong order, and 14 of the 60 came out metastable or at or beyond a band's edge. Against 18 measured binding energies HSE06 missed by 0.21 eV on average and by at most 0.74, nearly always binding too strongly. Other functionals' values weren't checked against measurements. Levels in wide-gap oxides and nitrides are probably less sure, since they move with the share of exact exchange. The large cell moved about 95% of r²SCAN's levels and bindings by 0.09 eV or less, though it tends to move a layered host's further. Searching 61 defects again, with three times the random moves, found a lower state in HSE06 for 5 of them, by 0.2 to 0.5 eV, and at 7 of 183 stable charges.", "definitions": "The two parts are nearest neighbours of their kinds of site, and an interstitial lies beside its partner or on an atom beside it. A binding energy is the separate parts' energy less the pair's, so it's positive where they attract. At a fixed charge the parts share it in the cheapest way that their counted states allow, which may leave a hole (h⁺) or an electron (e⁻) to the crystal. At a given Fermi level each has its own stable charge, and electrons come and go at that level. A neutral defect is the lowest of its neutral state and its charged ones with their carriers given to the crystal, at the band's edge or self-trapped. Each charge has the lowest sites, shape and spin that were found for it, so a level may join states on unlike sites. Levels are thermodynamic. Stable charges, structures and unlabelled values are HSE06's. A level at or just beyond an edge is of a localised state, and may lie inside the real gap, above all where HSE06's is too narrow. Another functional's values are for the same charges, from its own valence band, and may lie outside its own gap. They're left out where no such state was obtained in it, or its lowest isn't counted. A state isn't counted if a carrier has over 30% of its weight spread on the far half of the atoms, so shallow, hydrogen-like levels are missing, and such a donor or acceptor shows as charged across the gap. Nor is one in which the host breaks down at an extreme charge, by joining its anions with more holes than the parts bring or by further atoms leaving their sites, though most that have a milder charge's shape do count, as do most pairs with v_O at +2. Such states weren't searched in full. A state's energy is its cell's less the perfect cell's, with its electrons exchanged at the valence band's top and no reservoir for its atoms. Its nearest atoms are in Å from its middle. An atom's moment is the spin in its share of the cell, which can be a neighbour's dangling bond's. A small v is a vacancy.", "notes_with_values_in_HSE06_unless_they_name_another_method": ["Some of these results are doubtful; see the notes after them."], "band_gap_eV": {"HSE06": 6.45, "PBE0": 7.23, "r2SCAN": 5.24}, "binding_energies": {"at_fixed_charge": [{"reaction": "F_O(+1) + v_O(+2) → F_O–v_O(+3)", "binding_eV": {"HSE06": 0.32, "PBE0": 0.33, "r2SCAN": 0.3, "r2SCAN_in_the_large_cell": 0.25}}, {"reaction": "F_O(+1) + v_O(0) → F_O–v_O(+1)", "binding_eV": {"HSE06": 0.43, "PBE0": 0.44, "r2SCAN": 0.42, "r2SCAN_in_the_large_cell": 0.42}}, {"reaction": "F_O(-1) + v_O(0) → F_O–v_O(-1)", "binding_eV": {"HSE06": 0.38, "PBE0": 0.38, "r2SCAN": 0.46, "r2SCAN_in_the_large_cell": 0.46}}, {"reaction": "F_O(-1) + v_O(-1) → F_O–v_O(-2)", "binding_eV": {"HSE06": 0.5, "PBE0": 0.5, "r2SCAN": 0.6, "r2SCAN_in_the_large_cell": 0.64}}], "by_fermi_level_in_HSE06": [{"fermi_level": "the valence band's top", "reaction": "F_O(+1) + v_O(+2) → F_O–v_O(+3)", "binding_eV": {"HSE06": 0.32}}, {"fermi_level": "mid-gap", "reaction": "F_O(+1) + v_O(+2) → F_O–v_O(+3)", "binding_eV": {"HSE06": 0.32}}, {"fermi_level": "the host's own trapped electron's", "reaction": "F_O(-1) + v_O(-2) → F_O–v_O(-2) + e⁻", "binding_eV": {"HSE06": 0.1}}], "between_neutral_defects_in_HSE06": {"binding_eV": {"HSE06": 0.69}, "with_their_carriers_in_the_crystal": []}}, "stable_charges_in_HSE06": [3, 1, -1, -2], "charge_transition_levels": [{"transition": "(+3/+1)", "above_valence_band_eV": {"HSE06": 3.32, "PBE0": 3.7, "r2SCAN": 2.39, "r2SCAN_in_the_large_cell": 2.37}, "below_conduction_band_in_HSE06_eV": 3.14}, {"transition": "(+1/-1)", "above_valence_band_eV": {"HSE06": 5.44, "PBE0": 5.84, "r2SCAN": 4.59, "r2SCAN_in_the_large_cell": 4.59}, "below_conduction_band_in_HSE06_eV": 1.01}, {"transition": "(-1/-2)", "above_valence_band_eV": {"HSE06": 5.75, "PBE0": 6.16, "r2SCAN": 4.9, "r2SCAN_in_the_large_cell": 4.87}, "below_conduction_band_in_HSE06_eV": 0.7}], "levels_of_metastable_charges_between": [{"transition": "(+3/+2)", "above_valence_band_eV": {"HSE06": 4.28, "r2SCAN": 3.22}, "below_conduction_band_in_HSE06_eV": 2.18}, {"transition": "(+2/+1)", "above_valence_band_eV": {"HSE06": 2.36, "r2SCAN": 1.56}, "below_conduction_band_in_HSE06_eV": 4.1}, {"transition": "(+1/0)", "above_valence_band_eV": {"HSE06": 5.52, "r2SCAN": 4.63}, "below_conduction_band_in_HSE06_eV": 0.94}, {"transition": "(0/-1)", "above_valence_band_eV": {"HSE06": 5.36, "r2SCAN": 4.55}, "below_conduction_band_in_HSE06_eV": 1.09}], "parts_alone": {"F_O": {"stable_charges_in_HSE06": [1, -1], "charge_transition_levels": [{"transition": "(+1/-1)", "above_valence_band_eV": {"HSE06": 5.41, "PBE0": 5.81, "r2SCAN": 4.61, "r2SCAN_in_the_large_cell": 4.61}, "below_conduction_band_in_HSE06_eV": 1.04}], "levels_of_metastable_charges_between": [{"transition": "(+1/0)", "above_valence_band_eV": {"HSE06": 5.78, "PBE0": 6.17, "r2SCAN": 4.99, "r2SCAN_in_the_large_cell": 4.99}, "below_conduction_band_in_HSE06_eV": 0.68}, {"transition": "(0/-1)", "above_valence_band_eV": {"HSE06": 5.05, "PBE0": 5.45, "r2SCAN": 4.23, "r2SCAN_in_the_large_cell": 4.23}, "below_conduction_band_in_HSE06_eV": 1.4}]}, "v_O": {"stable_charges_in_HSE06": [2, 0, -1, -2], "charge_transition_levels": [{"transition": "(+2/0)", "above_valence_band_eV": {"HSE06": 3.37, "PBE0": 3.76, "r2SCAN": 2.46, "r2SCAN_in_the_large_cell": 2.46}, "below_conduction_band_in_HSE06_eV": 3.08}, {"transition": "(0/-1)", "above_valence_band_eV": {"HSE06": 5.88, "PBE0": 6.28, "r2SCAN": 5.04, "r2SCAN_in_the_large_cell": 5.05}, "below_conduction_band_in_HSE06_eV": 0.57}, {"transition": "(-1/-2)", "above_valence_band_eV": {"HSE06": 5.96, "PBE0": 6.36, "r2SCAN": 5.09, "r2SCAN_in_the_large_cell": 5.09}, "below_conduction_band_in_HSE06_eV": 0.49}], "levels_of_metastable_charges_between": [{"transition": "(+2/+1)", "above_valence_band_eV": {"HSE06": 3.71, "PBE0": 4.09, "r2SCAN": 2.68, "r2SCAN_in_the_large_cell": 2.69}, "below_conduction_band_in_HSE06_eV": 2.74}, {"transition": "(+1/0)", "above_valence_band_eV": {"HSE06": 3.03, "PBE0": 3.42, "r2SCAN": 2.23, "r2SCAN_in_the_large_cell": 2.23}, "below_conduction_band_in_HSE06_eV": 3.42}]}}, "states": [{"method": "HSE06", "charge": 3, "stable_for_fermi_levels_eV": [0.0, 3.32], "net_spin_μB": 0, "structure": "One Si lies between the sites, with 4 O at 1.58 to 1.69 Å. One F lies on a 3-fold site of O, with 2 Zr at 2.10 to 2.21 Å and 2 O at 2.41 to 2.56 Å. A 4-fold site of Si is empty, 1.78 Å from the Si and 1.73 Å from the F. A 3-fold site of O is empty, 2.97 Å from the Si and 2.85 Å from the F. The two empty sites are 1.62 Å apart. Those two atoms are 3.08 Å apart.", "energy_eV": {"HSE06": 319.665}, "of_which_Kumagai_Oba_correction_eV": 0.911, "nearest_atoms": ["Si 1.26 1.25 -0.04", "F -1.27 -0.03 1.16", "O 1.28 0.17 1.12", "O 0.18 1.21 -1.21", "O 1.19 2.86 0.46", "O 2.87 1.21 -0.56", "Zr -3.34 0.00 1.50", "Zr -0.03 -0.02 2.99", "Zr 0.01 -3.52 -1.51", "O -0.01 -2.08 -3.29", "O -2.11 0.00 3.42", "Zr -0.01 0.09 -3.15", "O 2.02 -0.20 -2.60", "O -2.00 -0.02 -2.55", "O -1.18 -3.26 0.34", "O -0.15 2.06 2.58", "O 1.21 -3.26 0.35", "O 0.03 -2.07 2.53", "O -3.28 -1.21 -0.43", "O -3.27 1.22 -0.42", "Si 3.25 -0.12 -1.57", "Si -0.11 3.26 1.51", "O 2.07 3.39 -1.90", "O 3.38 2.08 1.83", "O -3.30 -2.09 1.89"]}, {"method": "HSE06", "charge": 2, "stable_for_fermi_levels_eV": null, "net_spin_μB": 1, "structure": "One F lies on a 3-fold site of O, with 1 Si at 1.67 Å and 2 Zr at 2.34 to 2.54 Å. A 3-fold site of O is empty, 3.14 Å from the F. Its largest moments, in μB, are 0.51 on Si.", "energy_eV": {"HSE06": 323.941}, "of_which_Kumagai_Oba_correction_eV": 0.401}, {"method": "HSE06", "charge": 1, "stable_for_fermi_levels_eV": [3.32, 5.44], "net_spin_μB": 0, "structure": "One F lies on a 3-fold site of O, with 1 Si at 1.77 Å and 2 Zr at 2.29 to 2.49 Å. A 3-fold site of O is empty, 2.60 Å from the F.", "energy_eV": {"HSE06": 326.297}, "of_which_Kumagai_Oba_correction_eV": 0.08, "nearest_atoms": ["F 0.60 0.58 1.00", "Si -0.76 0.39 -0.12", "Zr -0.61 -2.71 -1.40", "Zr 2.82 0.64 1.57", "O -0.64 1.76 -1.02", "Zr -0.61 0.68 -2.98", "O -1.78 0.59 1.16", "O -0.61 -1.44 -3.25", "Zr -0.67 0.63 3.13", "O 1.48 0.64 3.41", "O 2.72 -0.57 -0.33", "O 2.71 1.84 -0.33", "O 0.60 -2.64 0.49", "O 1.47 0.61 -2.48", "O -1.82 -2.66 0.49", "O -2.69 0.61 -2.50", "O -0.58 -1.43 2.65", "O -0.58 2.69 2.64"], "next_state_found": {"method": "HSE06", "higher_by_eV": {"HSE06": 0.06}, "net_spin_μB": 0, "structure": "One F lies on a 3-fold site of O, with 1 Si at 1.80 Å and 2 Zr at 2.34 to 2.41 Å. A 3-fold site of O is empty, 2.37 Å from the F."}}, {"method": "HSE06", "charge": 0, "stable_for_fermi_levels_eV": null, "net_spin_μB": 1, "structure": "One F lies on a 3-fold site of O, with 2 Zr at 2.09 to 2.28 Å, 1 Si at 2.33 Å and 1 O at 2.42 Å. A 3-fold site of O is empty, 2.59 Å from the F. Of the host's other atoms, these have drawn together: Si–Zr from 3.63 to 3.01 Å. Its largest moments, in μB, are 0.34 on Si and 0.23 on Zr.", "energy_eV": {"HSE06": 331.813}, "of_which_Kumagai_Oba_correction_eV": 0}, {"method": "HSE06", "charge": -1, "stable_for_fermi_levels_eV": [5.44, 5.75], "net_spin_μB": 0, "structure": "One F lies on a 3-fold site of O, with 2 Zr at 2.08 to 2.28 Å, 1 O at 2.41 Å and 1 Si at 2.43 Å. A 3-fold site of O is empty, 2.55 Å from the F. Of the host's other atoms, these have drawn together: Si–Zr from 3.63 to 2.65 Å.", "energy_eV": {"HSE06": 337.178}, "of_which_Kumagai_Oba_correction_eV": 0.145, "nearest_atoms": ["F -1.27 0.00 0.03", "Si 0.84 0.00 -1.17", "Zr 3.10 0.00 0.21", "Zr -3.32 0.00 0.41", "Zr 0.05 0.00 1.89", "O -2.07 0.00 2.31", "O 2.15 0.00 2.27", "O 0.20 1.21 -2.15", "O 0.21 -1.21 -2.15", "O -3.27 1.21 -1.51", "O -3.27 -1.21 -1.50", "O 0.05 -2.08 1.45", "O 0.05 2.08 1.45"], "next_state_found": {"method": "HSE06", "higher_by_eV": {"HSE06": 0.22}, "net_spin_μB": 2, "structure": "One F lies on a 3-fold site of O, with 1 Si at 1.97 Å, 2 Zr at 2.20 to 2.35 Å and 2 O at 2.42 to 2.47 Å. A 3-fold site of O is empty, 2.75 Å from the F. Of the host's other atoms, these have drawn together: Zr–Si from 3.63 to 2.72 Å. Its largest moments, in μB, are 0.78 on Zr, 0.33 on Si and 0.31 on Zr."}}, {"method": "HSE06", "charge": -2, "stable_for_fermi_levels_eV": [5.75, 6.45], "net_spin_μB": 1, "structure": "One F lies on a 3-fold site of O, with 2 Zr at 2.07 to 2.26 Å, 1 O at 2.40 Å and 1 Si at 2.48 Å. A 3-fold site of O is empty, 2.55 Å from the F. Of the host's other atoms, these have drawn together: Si–Zr from 3.63 to 2.52 Å. Its largest moments, in μB, are 0.54 on Zr and 0.17 on Si.", "energy_eV": {"HSE06": 342.933}, "of_which_Kumagai_Oba_correction_eV": 0.59, "nearest_atoms": ["F -1.28 0.00 0.03", "Si 0.91 0.00 -1.15", "Zr 3.04 0.00 0.21", "Zr -3.31 0.00 0.42", "Zr 0.08 0.00 1.84", "O -2.06 0.00 2.30", "O 2.15 0.00 2.28", "O 0.20 -1.20 -2.17", "O 0.20 1.20 -2.17", "O -3.27 1.21 -1.50", "O -3.27 -1.22 -1.50", "O 0.03 -2.10 1.47", "O 0.03 2.10 1.47"], "next_state_found": {"method": "HSE06", "higher_by_eV": {"HSE06": 0.16}, "net_spin_μB": 1, "structure": "One F lies on a 3-fold site of O, with 2 Zr at 2.11 to 2.24 Å, 1 Si at 2.24 Å and 2 O at 2.38 to 2.51 Å. A 3-fold site of O is empty, 2.95 Å from the F. Of the host's other atoms, these have drawn together: Zr–Si from 3.63 to 2.52 Å. Its largest moments, in μB, are 0.40 on Zr and 0.24 on Si."}}], "search": {"charges_tried": [-5, -4, -3, -2, -1, 0, 1, 2, 3], "r2SCAN_relaxations_in_the_small_cell": 614, "r2SCAN_relaxations_in_the_main_cell": 67, "HSE06_relaxations": 27}, "host_crystal": {"lattice": "relaxed in r²SCAN", "primitive_cell_Å": ["3.3118 3.3118 2.9941", "-3.3118 -3.3118 2.9941", "3.3118 -3.3118 -2.9941"], "atoms_Å": ["Zr 0.0000 -1.6559 0.7485", "Zr 3.3118 -1.6559 2.2456", "Si 3.3118 -1.6559 -0.7485", "Si 0.0000 -1.6559 3.7426", "O 3.3118 -2.8747 -1.8211", "O 0.0000 -0.4371 4.8152", "O 1.2188 -1.6559 2.6700", "O 2.0930 -1.6559 0.3241", "O 0.0000 -3.7489 1.1729", "O 3.3118 0.4371 1.8211", "O -1.2188 -1.6559 2.6700", "O 4.5306 -1.6559 0.3241"], "static_permittivity_in_r2SCAN_xx_yy_zz": [12.6, 12.6, 11.9], "supercells": {"small": {"atoms": 96, "nearest_image_Å": 11.1}, "main": {"atoms": 180, "nearest_image_Å": 13.8, "matrix": [[-3, -2, -2], [2, 0, -1], [0, -1, 2]], "k_point": [0.23, -0.23, -0.25]}, "large": {"atoms": 360, "nearest_image_Å": 16}}}, "notes_on_the_results": {"notes_with_values_in_HSE06_unless_they_name_another_method": ["F_O(-1) has more of the host's atoms off their sites than at +1, so its further carriers may be held by the rearranged host as much as by the defect.", "v_O(-2) has another spin within 0.1 eV, so its spin is undecided.", "As the cell gives it, v_O would also take the charge -3 within 0.3 eV of the conduction band. That isn't counted, as those electrons may be the host's own, and so may those of any level as near to that band.", "In HSE06 the host traps an electron by itself, 0.09 eV from the band's edge, so a further one that a defect holds no more than 0.05 eV deeper isn't counted."]}, "run_times": ["search of many r²SCAN relaxations, four at a time, in the small cell, 14 runs (95 to 96 atoms): 1,088 to 5,711 s each on 16 vCPUs (AMD EPYC).", "r²SCAN relaxation, in the main cell, 68 runs: 53 to 905 s each on 8 vCPUs (AMD EPYC, Intel Xeon).", "HSE06 band edges, in the primitive cell (12 atoms): 13 s on 32 vCPUs (AMD EPYC).", "r²SCAN band edges, in the primitive cell, 2 runs (12 atoms): 6 to 14 s each on 32 vCPUs (AMD EPYC).", "HSE06 relaxation, in the main cell, 28 runs: 6 to 37 s each on one H100.", "r²SCAN relaxation, in the large cell, 6 runs: 5 to 12 s each on one H100.", "PBE0 relaxation, in the main cell, 6 runs: 6 to 9 s each on one H100.", "PBE0 band edges, in the primitive cell (12 atoms): 22 s on 32 vCPUs (AMD EPYC)."]}